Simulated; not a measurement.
{"what": "the Si 2p and O 1s XPS lines at a defect", "defect": "a vacancy of O", "place": "4.3 Å into the amorphous SiO₂ from interface 2, the C face, (000-1), of 4H-SiC under nitrided SiO₂", "stack": "nitrided SiO₂ on the polar faces of 4H-SiC", "series": ["XPS lines: the O vacancy in a stack of nitrided SiO₂ on the polar faces of 4H-SiC, by its depth at interface 2, the C face, (000-1), of 4H-SiC under nitrided SiO₂"], "model": "The clean cell has 283 atoms and is 11.1 × 11.1 Å in the plane. It repeats 15 Å of 4H-SiC and 12 Å of amorphous SiO₂, with no vacuum. In the plane the 4H-SiC has r²SCAN's lattice constant (a = 3.078 Å). The film is one small, fully bonded network of about 2.3 g/cm³, which stands in for the glass. It has five N atoms near interface 1, but its band edges and permittivity are taken as the pure oxide's. Interface 1 has six Si–O and five Si–N bonds to the film, with one C adatom on three Si. Interface 2 has three C–Si and three C–O bonds to the film, with eight threefold N atoms in place of C. The cell is one of 48 networks that were annealed by switching bonds under a model of springs, with three H atoms on chosen sorts of site. The learned potential PET-MAD relaxed the lowest, and r²SCAN chose among eight for a low energy, a clean gap, a small field in the channel and a usual density. The cell was aged until 47 anneals and pushes with PET-MAD proposed nothing that r²SCAN put 0.01 eV lower. r²SCAN then relaxed its atoms and its period. A real interface has many local structures, and this is only one.", "method": "XPS binding energies by ΔSCF in VASP 6.6.1, with plane waves to 420 eV and PAW potentials, in the screened hybrid HSE06, the meta-GGA r²SCAN and the GGA PBEsol, each self-consistent. A binding energy is the total energy with one core electron taken from one atom, less the ground state's, with the atoms held. The valence electrons relax about the hole. The hole is spherical and has no spin, and the other core electrons are frozen, so there are no multiplets, spin–orbit splittings, satellites or widths. The structures were relaxed beforehand in our DFT code's HSE06. The runs have the one k-point (¼, ¼, ¼). The electron leaves the cell, and the hole's periodic images are removed by this study's own solution of Komsa and Pasquarello's model, with the layers' calculated optical permittivities. That leaves a lone hole at its nearest interface, with the thick layer on each side going on for ever, and with any layer of under 8.5 Å between them as it is. No layer has free carriers. The defect has the lowest form that a search found near its site, from starts that were built by rule or proposed by learned potentials. It's named as it was built, and its bonds show what it became. Only a few of the added and near atoms have a hole. Most near ones were picked for a bond to an added atom or for the largest change of their potential in our DFT code, so they aren't typical. Each charge has the spin that a search for lower electronic states found in our DFT code, and keeps it with the hole. Of the charges that stayed at the defect, those given are up to three that HSE06 has lowest as the Fermi level crosses the gap of 4H-SiC, with the one at its top, and the neutral one of a bare O vacancy. None under −4 was tried, and those over +4 only for some impurities and added protons. The defect's own images are removed by that model too, with static permittivities, and its cell is lined up with the clean stack at the far atoms. The PAW files are C, H, N, O and Si_GW. VASP's warning from BRMIX comes once, as a charged cell's run starts from neutral atoms' densities, and is harmless there. Where mixing didn't settle, a run went on by direct minimisation, and any error from FEXCP is that first try's.", "known_errors": "Against measurements, this study's HSE06 values (r²SCAN's at metals) were off on average by 0.32 eV (28.4%) in 55 shifts of atoms at interfaces or defects (with the right sign in 50 of the 51 of 0.3 eV or more), 0.33 eV (12.1%) in 16 shifts between layers (with the right sign in 16 of the 16 of 0.3 eV or more) and 0.42 eV (42% of a typical shift of 1 eV) in 38 lines counted from another element's or from a metal's Fermi level. Our marks are 25% with nine right signs in ten for each of the first two groups, and 0.5 eV for the third. By those, the first misses. Without GeO₂'s values, whose miss led us to change Ge's PAW file, the first group was 0.29 eV (26.6%) off, and the first misses. 49 more measured values have no calculated one. A measured peak's assignment to a bonding is itself often inferred, and some were measured on another shell, as Ga's and Ge's 3d. Of the shifts in the first two groups, Si's 36 were 0.20 eV (10.8%) off; O's 12 were 0.50 eV (32.1%) off. As a test of the frozen core, HSE06's shifts between gas molecules were set against all-electron ΔSCF in PySCF: Si 2p was, on average over 5 shifts, 0.26 eV (12%) too large; O 1s was, on average over 15 shifts, 0.02 eV (1%) off. In r²SCAN, a cell of twice the area moved six shifts in three clean stacks by up to 0.04 eV (4% of a shift of 1 eV), and a 4 × 4 mesh of k-points by up to 0.01. A shift between two layers includes this model's interface dipole. Its error can only be judged from the band offsets, which have the functional's own error too. Over this study's defects the size checks average 0.02, 0.03 and 0.07 eV at charges 0, ±1 and ±2 (about 9, 3 and 6% of the initial-state changes), though far-reaching forms have none. At ±3 and ±4, where few have one, the correction for the defect's images averages 0.4 eV (25%). No higher charge has one, so those are the least sure. ", "notes": ["With the defect in charge +2, Si200 lies 1.3 Å from its own site in the clean stack.", "No value is given where a run didn't converge or gave no result. That is so in HSE06 for Si212 in charge +2.", "No value is given where the hole pulls an empty level under the filled ones, and draws electrons into it, which sudden photoemission need not do. That is so in r²SCAN and PBEsol for Si212 in charge +2, and in PBEsol for Si200 in charge +2.", "A hole and its periodic images can pull an empty level under the filled ones, and the lowest state then has electrons in that level, which sudden photoemission need not put there. Where that happened or was likely, or the run didn't settle, the value is instead that of the state which direct minimisation reaches from the ground state's orbitals, with no empty bands, of which VASP warns. That is so in r²SCAN for Si200 in charge +2."], "conventions": "A shift is positive where the binding energy is higher, and counts from a layer's mean line in the clean stack: Si 2p from that of the 4H-SiC and O 1s from that of the amorphous SiO₂. A mean line is that of the layer's regular inner atoms, with their mean initial state and the mean screening of up to three of them. A shift's initial-state part is that of the core's Kohn–Sham level in the ground state, and its final-state part is the rest, which comes from how the hole is screened. Each binding energy is calculated as a difference from the same line in a gas, and put on an absolute scale by the measured Si 2p at 107.3 eV in SiH₄ (as given in Ozaki, arXiv:1607.05544, 2016) and O 1s at 539.9 eV in H₂O (as given in Huang, J. Chem. Theory Comput., 20, 7990, 2024). A shift uses no measured value. The valence edge of 4H-SiC is its bulk's, at the layer's middle in the clean stack, in each functional's own bands, and a crystal's includes spin–orbit coupling. Its distance from this cell's last filled level is our DFT code's, with r²SCAN's for PBEsol. A measurement from the Fermi level is higher by that level's height over the edge. An IAO charge is an atom's charge in our DFT code's intrinsic atomic orbitals, in HSE06, without the hole. Atoms keep their numbers in the clean stack. A depth counts from the plane that divides two layers, which an interface's own atoms can lie on either side of. Interface 1 is the Si face, (0001), of 4H-SiC under nitrided SiO₂. Interface 2 is the C face, (000-1), of 4H-SiC under nitrided SiO₂. Added atoms follow the last. A change is an atom's binding energy with the defect, less its own in the clean stack. Places in Å count from the defect's centre, with z across the layers. A size check is what a cell of twice the area, relaxed again, would add to a line's initial-state part, going by the potential at that atom in our DFT code's HSE06. The values don't include it.", "mean_lines_of_the_clean_stack": [{"line": "Si 2p", "layer": "4H-SiC", "inner_atoms": 60, "of_which_a_hole_counts_in_the_mean": 1, "shift_eV": "the zero", "Si 2p binding energy from the valence edge of 4H-SiC, eV": {"HSE06": 99.23, "r²SCAN": 99.57, "PBEsol": 99.78}, "standard_deviation_of_their_initial_state_shifts_in_PBEsol_eV": 0.13, "slope_of_the_layer's_initial_state_shifts_along_z_in_PBEsol_eV_per_nm": -0.12, "part of the line that is screening by the other layers, in the continuum model, eV": 0.04}, {"line": "Si 2p", "layer": "amorphous SiO₂", "inner_atoms": 17, "of_which_a_hole_counts_in_the_mean": 3, "shift_eV": {"HSE06": 2.66, "r²SCAN": 2.72, "PBEsol": 2.51}, "Si 2p binding energy from the valence edge of 4H-SiC, eV": {"HSE06": 101.89, "r²SCAN": 102.29, "PBEsol": 102.29}, "standard_deviation_of_their_initial_state_shifts_in_PBEsol_eV": 0.18, "slope_of_the_layer's_initial_state_shifts_along_z_in_PBEsol_eV_per_nm": -0.11, "part of the line that is screening by the other layers, in the continuum model, eV": -0.16}, {"line": "O 1s", "layer": "amorphous SiO₂", "inner_atoms": 40, "of_which_a_hole_counts_in_the_mean": 3, "shift_eV": "the zero", "O 1s binding energy from the valence edge of 4H-SiC, eV": {"HSE06": 530.86, "r²SCAN": 531.33, "PBEsol": 531.56}, "standard_deviation_of_their_initial_state_shifts_in_PBEsol_eV": 0.13, "slope_of_the_layer's_initial_state_shifts_along_z_in_PBEsol_eV_per_nm": -0.11, "part of the line that is screening by the other layers, in the continuum model, eV": -0.16}], "the_same_atoms_in_the_clean_stack": [{"atom": "Si212", "place": "5.5 Å into the amorphous SiO₂ from interface 2", "bonds_angstrom": {"O259": 1.622, "O240": 1.625, "O260": 1.626, "O227": 1.627}, "iao_charge": 1.84, "Si 2p shift, eV": {"HSE06": 2.71, "r²SCAN": 2.77, "PBEsol": 2.56}, "parts_of_PBEsol's_shift_eV": {"initial_state": 0.98, "final_state": 1.58}}, {"atom": "Si200", "place": "3.8 Å into the amorphous SiO₂ from interface 2", "bonds_angstrom": {"O229": 1.596, "O265": 1.607, "O259": 1.62, "O274": 1.635}, "iao_charge": 1.83, "Si 2p shift, eV": {"HSE06": 2.56, "r²SCAN": 2.62, "PBEsol": 2.4}, "parts_of_PBEsol's_shift_eV": {"initial_state": 0.91, "final_state": 1.49}}, {"atom": "O248", "place": "3.4 Å into the amorphous SiO₂ from interface 2", "bonds_angstrom": {"Si191": 1.586, "Si206": 1.599}, "bond_angles_degrees": [141], "iao_charge": -0.93, "O 1s shift, eV": {"HSE06": -0.13, "r²SCAN": -0.13, "PBEsol": -0.12}, "parts_of_PBEsol's_shift_eV": {"initial_state": -0.23, "final_state": 0.11}}], "with_the_defect": [{"charge": "+2", "net_spin_moment_mu_B": 0, "Fermi levels at which our DFT code's HSE06 has it lowest of the charges that stayed at the defect, in eV over the valence edge of 4H-SiC where that layer comes nearest, in a gap of 3.13 eV": [0.0, 0.2], "place": "4.3 Å into the amorphous SiO₂ from interface 2", "new_bonds_angstrom": {"Si200–O248": 1.83, "Si212–O247": 1.89}, "atoms_with_a_hole": [{"atom": "Si212", "which": "2.7 Å from the defect's centre", "place": "5.9 Å into the amorphous SiO₂ from interface 1", "bonds_angstrom": {"O227": 1.595, "O260": 1.599, "O240": 1.631, "O247": 1.888}, "iao_charge": 1.85, "size_check_eV": -0.18}, {"atom": "Si200", "which": "2.9 Å from the defect's centre", "place": "3.4 Å into the amorphous SiO₂ from interface 2", "bonds_angstrom": {"O229": 1.564, "O274": 1.576, "O265": 1.626, "O248": 1.827}, "iao_charge": 1.86, "Si 2p shift, eV": {"HSE06": 4.89, "r²SCAN": 4.9}, "change_eV": {"HSE06": 2.33, "r²SCAN": 2.28}, "size_check_eV": -0.06}, {"atom": "O248", "which": "4.4 Å from the defect's centre", "place": "3.5 Å into the amorphous SiO₂ from interface 2", "bonds_angstrom": {"Si191": 1.717, "Si206": 1.724, "Si200": 1.827}, "bond_angles_degrees": [87, 124, 147], "iao_charge": -0.85, "O 1s shift, eV": {"HSE06": 3.29, "r²SCAN": 3.24, "PBEsol": 3.09}, "parts_of_PBEsol's_shift_eV": {"initial_state": 3.38, "final_state": -0.29}, "change_eV": {"HSE06": 3.42, "r²SCAN": 3.37, "PBEsol": 3.21}, "parts_of_PBEsol's_change_eV": {"initial_state": 3.61, "final_state": -0.4}, "size_check_eV": -0.01}], "near_atoms_angstrom": {"O265": [-0.7, -2.2, -0.14], "O240": [0.45, 2.11, -1.36], "Si212": [-1.02, 1.62, -1.86], "O222": [-0.16, 0.23, 2.71], "O260": [-1.15, 0.2, -2.58], "O227": [-2.17, 1.76, -0.76], "Si200": [0.37, -2.72, 0.97], "O276": [-3.06, -0.66, -0.29], "O229": [1.84, -2.53, 0.49], "O258": [0.46, -1.86, -2.64], "O274": [0.01, -2.33, 2.46], "Si194": [-0.95, -1.15, 3.12], "O267": [-2.36, -1.14, 2.29], "Si201": [-0.91, -1.31, -3.26], "Si217": [1.13, 1.04, 3.31], "Si216": [-3.52, 0.81, -0.78], "O257": [2.54, 0.5, 2.71], "O248": [-0.48, -4.33, 0.8]}, "PBEsol's initial-state changes of the near atoms' lines, with no hole, eV": {"O265 1s": 2.08, "O240 1s": 2.08, "Si212 2p": 2.62, "O222 1s": 1.03, "O260 1s": 2.26, "O227 1s": 1.89, "Si200 2p": 2.3, "O276 1s": 1.27, "O229 1s": 1.96, "O258 1s": 1.45, "O274 1s": 1.67, "Si194 2p": 1.05, "O267 1s": 1.08, "Si201 2p": 1.85, "Si217 2p": 0.86, "Si216 2p": 1.2, "O257 1s": 0.66}}, {"charge": "0", "net_spin_moment_mu_B": 0, "Fermi levels at which our DFT code's HSE06 has it lowest of the charges that stayed at the defect, in eV over the valence edge of 4H-SiC where that layer comes nearest, in a gap of 3.13 eV": [0.21, 3.13], "place": "4.3 Å into the amorphous SiO₂ from interface 2", "new_bonds_angstrom": {"Si200–Si212": 2.48}, "atoms_with_a_hole": [{"atom": "Si212", "which": "1.4 Å from the defect's centre", "place": "5.4 Å into the amorphous SiO₂ from interface 2", "bonds_angstrom": {"O227": 1.642, "O240": 1.647, "O260": 1.647, "Si200": 2.48}, "iao_charge": 1.39, "Si 2p shift, eV": {"HSE06": 2.07, "r²SCAN": 2.08, "PBEsol": 1.95}, "parts_of_PBEsol's_shift_eV": {"initial_state": 0.9, "final_state": 1.05}, "change_eV": {"HSE06": -0.64, "r²SCAN": -0.69, "PBEsol": -0.61}, "parts_of_PBEsol's_change_eV": {"initial_state": -0.09, "final_state": -0.52}, "size_check_eV": -0.01}, {"atom": "Si200", "which": "1.3 Å from the defect's centre", "place": "4.0 Å into the amorphous SiO₂ from interface 2", "bonds_angstrom": {"O229": 1.614, "O265": 1.623, "O274": 1.659, "Si212": 2.48}, "iao_charge": 1.37, "Si 2p shift, eV": {"HSE06": 1.97, "r²SCAN": 1.98, "PBEsol": 1.85}, "parts_of_PBEsol's_shift_eV": {"initial_state": 0.84, "final_state": 1.01}, "change_eV": {"HSE06": -0.59, "r²SCAN": -0.64, "PBEsol": -0.54}, "parts_of_PBEsol's_change_eV": {"initial_state": -0.07, "final_state": -0.47}, "size_check_eV": 0.0}, {"atom": "O248", "which": "4.8 Å from the defect's centre", "place": "3.5 Å into the amorphous SiO₂ from interface 2", "bonds_angstrom": {"Si191": 1.59, "Si206": 1.603}, "bond_angles_degrees": [139], "iao_charge": -0.93, "O 1s shift, eV": {"HSE06": -0.14, "r²SCAN": -0.14, "PBEsol": -0.12}, "parts_of_PBEsol's_shift_eV": {"initial_state": -0.22, "final_state": 0.1}, "change_eV": {"HSE06": -0.01, "r²SCAN": -0.01, "PBEsol": 0.0}, "parts_of_PBEsol's_change_eV": {"initial_state": 0.01, "final_state": -0.01}, "size_check_eV": 0.01}], "near_atoms_angstrom": {"Si200": [0.19, -1.27, 0.3], "Si212": [-0.66, 0.65, -1.02], "O229": [1.78, -1.46, 0.09], "O240": [0.34, 1.89, -1.44], "O227": [-2.03, 1.37, -0.45], "O274": [-0.1, -1.65, 1.89], "O265": [-0.66, -2.43, -0.44], "O260": [-1.24, -0.18, -2.32], "O222": [-0.36, 0.6, 2.85], "Si194": [-1.06, -0.89, 2.97], "O276": [-3.27, -0.85, -0.33], "O258": [0.39, -2.08, -2.76], "O267": [-2.56, -0.88, 2.31], "Si216": [-3.48, 0.71, -0.72], "O257": [2.43, 0.38, 2.74], "Si217": [1.11, 1.11, 3.35], "Si201": [-1.02, -1.5, -3.23], "O248": [-0.72, -4.71, 0.89]}, "PBEsol's initial-state changes of the near atoms' lines, with no hole, eV": {"Si200 2p": -0.07, "Si212 2p": -0.09, "O229 1s": 0.08, "O240 1s": 0.09, "O227 1s": 0.05, "O274 1s": -0.02, "O265 1s": -0.02, "O260 1s": -0.03, "O222 1s": 0.13, "Si194 2p": 0.13, "O276 1s": 0.0, "O258 1s": -0.07, "O267 1s": 0.04, "Si216 2p": 0.04, "O257 1s": 0.03, "Si217 2p": 0.03, "Si201 2p": 0.0}}], "agreement_of_the_functionals_on_the_changes": {"margin": 0.1, "all methods": {"on_each_atom's_sign": {"agree": 4, "disagree": 0, "too_close_to_tell": 1}, "on_each_pair's_order": {"agree": 9, "disagree": 0, "too_close_to_tell": 1}}, "r²SCAN against HSE06": {"on_each_atom's_sign": {"agree": 4, "disagree": 0, "too_close_to_tell": 1}, "on_each_pair's_order": {"agree": 9, "disagree": 0, "too_close_to_tell": 1}, "mean_difference": -0.04, "mean_absolute_difference_as_percent_of_the_mean_size": 2.9, "mean_absolute_difference_in_changes_between_atoms_as_percent_of_their_mean_size": 0.9}, "PBEsol against HSE06": {"on_each_atom's_sign": {"agree": 3, "disagree": 0, "too_close_to_tell": 1}, "on_each_pair's_order": {"agree": 5, "disagree": 0, "too_close_to_tell": 1}, "mean_difference": -0.03, "mean_absolute_difference_as_percent_of_the_mean_size": 6.4, "mean_absolute_difference_in_changes_between_atoms_as_percent_of_their_mean_size": 6.3}}, "median minutes for one hole on 32 CPUs, with each functional starting from the last one's orbitals": {"PBEsol": 3.1, "r²SCAN": 3.7, "HSE06": 19.2}, "run_times": ["single points of the ground state in VASP, in PBEsol, then r²SCAN, then HSE06, 3 runs (282 to 283 atoms): 1,715 to 2,586 s each on 32 vCPUs (AMD EPYC).", "single points with a core hole in VASP, in PBEsol, then r²SCAN, then HSE06, 15 runs (282 to 283 atoms): 1,109 to 4,554 s each on 32 vCPUs (AMD EPYC, Intel Xeon).", "single points with a core hole and no empty bands in VASP, from PBEsol's ground state, in PBEsol, then r²SCAN (282 atoms): 589 s on 32 vCPUs (AMD EPYC)."]}